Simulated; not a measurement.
{"formula": "V2AlC", "space_group": "P6_3/mmc", "property": "plasma frequency and Fermi velocity", "method": {"name": "r²SCAN", "program": "The DFT code and BoltzTraP2 26.3.1", "known_error": "In our tests on 28 metals, its plasma frequencies missed the measured ones by 13% in the median and were mostly too high, most of all in the magnets Fe and FeSn, at 1.7 and 2.6 times the measured."}, "notes": ["BoltzTraP2 interpolated the bands from 408 irreducible k-points. The sums over the Fermi surface are at 300 K, without spin–orbit coupling. The plasma frequency is Drude's, unscreened. All electrons are taken to have one mean free path λ, which isn't calculated. Correlations that make electrons heavier are left out."], "values": {"plasma_frequency_eV": 4.07, "rms_fermi_velocity_1e5_m_per_s": 3.46, "resistivity_times_mean_free_path_1e-16_ohm_m2": 11.7, "lowest_plasma_frequency_eV": 2.18, "highest_plasma_frequency_eV": 4.74, "resistivity_times_mean_free_path_along_best_axis_1e-16_ohm_m2": 8.85, "resistivity_times_mean_free_path_along_worst_axis_1e-16_ohm_m2": 33.0}, "structure": {"cell": {"a": 2.885, "c": 13.117}, "sites": [["V", "4f", "1/3", "2/3", 0.5856], ["Al", "2c", "1/3", "2/3", 0.25], ["C", "2a", 0, 0, 0]], "relaxed_in": "r²SCAN", "starting_structure": "a calculated one from the Materials Project"}, "ground_state": {"method": "r²SCAN", "program": "dft", "energy_above_hull_meV_per_atom": 0, "magnetic_order": "none"}, "notes_on_the_results": {"notes": ["The plasma frequency is 4.74 eV in the ab plane and 2.18 along c, with a root mean square of 4.07.", "The resistivity times λ is 8.85 × 10⁻¹⁶ Ω m² in the ab plane and 33.0 along c, with a harmonic mean of 11.7."]}, "run_times": {"this_property": ["r²SCAN single point with band energies, 2 runs (8 atoms, 588 k-points): 10 s (bands at 90 k-points) and 13 s (bands at 168 k-points) on 4 vCPUs (Intel Xeon).", "r²SCAN single point with band energies, 3 runs (8 atoms, 588 k-points): from 4 s (bands at 408 k-points) to 5 s (bands at 320 k-points) on 16 vCPUs (AMD EPYC), summing to 14 s.", "BoltzTraP2, band interpolation and Boltzmann transport, 3 runs (8 atoms, 8 bands): from 6 s (90 irreducible k-points) to 9 s (408 irreducible k-points) on 4 vCPUs (AMD EPYC), summing to 22 s.", "Together these used 6.7 vCPU-minutes."]}}